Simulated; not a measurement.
{"formula": "Ga2SnO4", "space_group": "Ama2", "property": "lattice thermal conductivity", "of": {"temperature_K": 300}, "method": {"name": "the phonons' Boltzmann equation by relaxation times, with three-phonon and isotope scattering, and wave-like tunnelling between branches, on forces from r²SCAN", "program": "The DFT code and phono3py 4.13, with our own scripts for the force constants", "known_error": "In our tests near 300 K, some in PBEsol, crystals that were too anharmonic for this method or had imaginary modes came out at 0.3 to 4 times the measured value."}, "notes": ["The crystal is taken as perfectly ordered, and any mixing of its elements on one kind of site, as in a solid solution, would usually lower the conductivity, and greatly if their masses differ widely.", "Wavevectors q are in the reciprocal axes of the conventional cell.", "The values leave out spin–orbit coupling.", "The remaining notes are on the crystal's structure and ground state.", "The gap in r²SCAN is typically 20 to 30% too narrow, by our tests."], "caution": "Some of these results are doubtful; see the notes after them.", "structure": {"cell": {"a": 8.456, "b": 9.568, "c": 5.162}, "sites": [["Ga", "8c", 0.0514, 0.1704, 0], ["Sn", "4b", 0.25, 0.0469, 0.4752], ["O", "4a", 0, 0, 0.1324], ["O", "4b", 0.25, 0.1855, 0.158], ["O", "8c", 0.07, 0.1895, 0.647]], "relaxed_in": "r²SCAN", "starting_structure": "a calculated one, made by putting other elements into a structure from the Materials Project or the Crystallography Open Database and relaxing it with the learned potential PET-OMat"}, "values": {"conductivity_W_per_m_K": null}, "ground_state": {"method": "r²SCAN", "program": "dft", "energy_above_hull_meV_per_atom": 69, "magnetic_order": "none"}, "notes_on_the_results": {"notes": ["The conductivity isn't settled, since the fitted force constants give imaginary phonons, among them a long sound wave of 12i cm⁻¹ at q = (0, 0, 1/7) (in the Brillouin zone of Ama2), moving the atoms mostly along b, with 41% of its kinetic energy on Sn, 39% on Ga and 20% on O, so the crystal may be unstable at 0 K in this method, though the error from the fit or the k-points can be as large in a soft mode.", "With the imaginary modes simply left out, phono3py gives 2.4 W/(m K) at 300 K, as a mean over directions, with principal values from 2.2 to 2.6. That is by relaxation times and tunnelling, and without four-phonon scattering. It may be far off, and counts as no value. In our test in DFT, five real crystals with modes of up to 110i cm⁻¹ came out at 0.3 to 1.9 times their measured conductivities.", "A separate calculation of its harmonic spectrum, by frozen waves, found no imaginary mode at its own wavevectors."]}, "run_times": {"this_property": ["Drawing of randomly displaced supercells: 2 s on 4 vCPUs (AMD EPYC).", "r²SCAN single point, 82 runs: from 8 s (70 atoms, 4 k-points) to 19 s (70 atoms, 6 k-points) on 16 vCPUs (AMD EPYC), summing to 18 min.", "r²SCAN single point, 22 runs: from 15 s (42 atoms, 6 k-points) to 25 s (70 atoms, 3 k-points) on 4 vCPUs (AMD EPYC), summing to 7.4 min.", "r²SCAN DFPT permittivity and Born charges with their ground state (14 atoms, 48 k-points, further k-points of its own for the field's response): 14 s on 16 vCPUs (AMD EPYC).", "phono3py, harmonic phonons, after a fit of force constants to given forces (14 atoms, 630 q-points): 66 s on 16 vCPUs (AMD EPYC).", "phono3py, phonon Boltzmann transport by relaxation times with three-phonon scattering, after a fit of force constants to given forces (14 atoms, 630 q-points): 3.0 min on 16 vCPUs (AMD EPYC).", "Together these used 6.4 vCPU-hours."]}}